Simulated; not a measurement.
{"formula": "ScCr6GaGe5", "space_group": "Pm", "property": "Bader charges", "method": {"name": "r²SCAN, with Bader's analysis of the density", "program": "our DFT code", "known_error": "In our tests on over 100 crystals, our DFT code's and VASP's mean charges of an element differed by 0.01 e in the median, and by about 0.3 e at most, in perchlorates, where our DFT code's match a calculation with all the electrons."}, "notes": ["Sites are numbered by element in the order of the structure's list, and are given only where an element's atoms differ by 0.05 e or more.", "A Bader charge is not an oxidation state: in a salt it's usually smaller, and in an alloy it also counts how the atoms share the space.", "Our own script averages the atoms' charges, and gives any maximum of the density on a bond between two like atoms of a non-metal or metalloid to those atoms.", "Electrons between the atoms, as in an electride, count as an atom's unless the density has a maximum there.", "The remaining notes are on the crystal's structure and ground state.", "r²SCAN puts the magnetic metals Cr, Fe and Co too low in energy beside many of their compounds, so one that has been made can seem unstable, most of all where that element is among its competing phases.", "r²SCAN can give a metal moments that are too large, or that the real one lacks, and can choose the wrong order.", "r²SCAN's large moments on Cr made several metals' volumes over 5% too large in our tests."], "caution": "The crystal's structure or ground state is in some doubt; see the notes after the results.", "structure": {"cell": {"a": 5.191, "b": 8.312, "c": 5.271, "beta": 119.11}, "sites": [["Sc", "1a", 0, 0, 0], ["Cr", "2c", 0.0174, 0.2464, 0.5151], ["Cr", "2c", 0.474, 0.2485, 0.0021], ["Cr", "2c", 0.5024, 0.2472, 0.4849], ["Ga", "1b", 0.6861, 0.5, 0.3325], ["Ge", "1a", 0.3476, 0, 0.6761], ["Ge", "1a", 0.6749, 0, 0.3272], ["Ge", "1b", 0.3451, 0.5, 0.6696], ["Ge", "2c", 0.9771, 0.3421, 0.0013]], "relaxed_in": "r²SCAN", "starting_structure": "a calculated one, made by putting other elements into a structure from the Materials Project or the Crystallography Open Database and relaxing it with the learned potential PET-OMat"}, "values": {"mean_charges_e": {"Sc": 1.57, "Cr": 0.46, "Ga": -0.21, "Ge": -0.82}, "charges_of_unlike_sites_e": {"Ge1": -1.08, "Ge2": -1.07, "Ge3": -0.62, "Ge4": -0.67}, "mean_basin_volumes_Å3": {"Sc": 11.5, "Cr": 12.1, "Ga": 16.1, "Ge": 19.7}}, "ground_state": {"method": "r²SCAN", "program": "our DFT code", "energy_above_hull_meV_per_atom": 16, "magnetic_order": "antiferromagnetic"}, "notes_on_the_results": {"notes": ["The remaining notes are on the crystal's structure and ground state.", "The crystal's relaxation began in space group P-6m2 with 13 atoms in the primitive cell, and didn't keep that symmetry.", "A non-collinear magnetic order, of which none was calculated, is likely to be lower."]}, "run_times": {"this_property": ["Our DFT code, r²SCAN single point with Bader charges (26 atoms, 224 k-points, spin-polarised): 2.6 min on 16 vCPUs (AMD EPYC)."]}}